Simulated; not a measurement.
{"title": "C₃H₇* → H* + C₃H₆(g), at the two atoms of one dimer (Si–C₃H₇ and Si–H) on otherwise H-covered Si(001)-2×1", "sort": "β-hydride elimination", "process": "epitaxy on Si from the vapour, or its doping, pretreatment or contamination", "equation": "C₃H₇* → H* + C₃H₆(g)", "surface": "H-covered Si(001)-2×1: rows of dimers, eight to a cell. Each dangling bond bears H, except at the reacting site. The site is the two atoms of one dimer (Si and Si), of which the first bears C₃H₇ and the second H. In the equation, * marks a group on the surface.", "series": [{"series": "β-hydride elimination, as the reaction changes (crystal: Si; face: (001)-2×1; cover of the other sites: H; site: the two atoms of one dimer; other atom's group: H)", "what_changes": "the reaction", "here": "C₃H₇* → H* + C₃H₆(g), at the two atoms of one dimer (Si–C₃H₇ and Si–H)"}, {"series": "β-hydride elimination, as the cover of the other sites changes (reaction: C₃H₇* → H* + C₃H₆(g); crystal: Si; face: (001)-2×1; other atom's group: H; at the two atoms of one dimer (Si–C₃H₇ and Si–H))", "what_changes": "the cover of the other sites", "here": "H"}, {"series": "β-hydride elimination, as the crystal changes (reaction: C₃H₇* → H* + C₃H₆(g); face: (001)-2×1; cover of the other sites: H; site: the two atoms of one dimer; other atom's group: H)", "what_changes": "the crystal", "here": "Si, at the two atoms of one dimer (Si–C₃H₇ and Si–H)"}, {"series": "β-hydride elimination, as the top layers change (reaction: C₃H₇* → H* + C₃H₆(g); crystal: Si; face: (001)-2×1; cover of the other sites: H; site: the two atoms of one dimer; other atom's group: H)", "what_changes": "the top layers", "here": "the crystal's own, at the two atoms of one dimer (Si–C₃H₇ and Si–H)"}], "method": {"slab": "The slab has 7 atomic layers, and was built at the bulk's r²SCAN+rVV10 lattice constants. Its lowest two layers are held, as is the underside's ending of H. The top's reconstruction and cover were chosen, and weren't tested against others. For this record DFT relaxed all but the 64 held atoms of the slab's 169 (Si₁₁₂C₃H₅₄), in a periodic cell of 15.37 by 15.37 Å at 90° (2.36 nm²) that is 27.5 Å high. Any DFT that went into making the slab beforehand, as for its lattice constants, was done in our DFT code, another plane-wave PAW code.", "dft": "Plane-wave PAW DFT in VASP 6.6.1, with a cutoff of 500 eV, the single k-point (0.25, 0.25), Gaussian smearing of 0.02 eV and a dipole correction. Each gas is one molecule in a box, at the same cutoff. The PAW datasets are VASP's C_GW_new, H_GW and Si, whose projectors are applied in real space on slabs. Structures were converged on r²SCAN+rVV10's own forces, to 0.03 eV/Å unless a doubt says otherwise, by our optimiser, in which a learned potential only chooses the next point. Each energy is then a single point from a fresh start, with its total moment held at a whole number. Where a closed shell on a slab had orbitals that polarise easily, or a narrow gap, a start with opposed moments was tried too, and a triplet if that won, if the gap was narrow or, in r²SCAN+rVV10, if one atom had filled and empty levels close together. A molecule with a small gap was tried at other total moments. Other methods began from r²SCAN+rVV10's moments, and on a slab kept an open shell's total. The lowest state is given, and that search can miss a lower one. The values in HSE06-D3(BJ), rev-vdW-DF2 and RPBE are such single points on r²SCAN+rVV10's structures, and not those methods' own minima or saddles. RPBE has no dispersion term, so can put a state that dispersion binds, as it does a large adsorbed molecule, far too high. Short launches in RPBE start each run, seed its spins, and print the charges of r²SCAN+rVV10's orbitals, which they then hold still. Their energies and forces, of which VASP can warn, aren't used.", "search": "Paths were searched with the potential PET-MAD (PET-MAD-S 1.6, learned from r²SCAN without spin), with D3(BJ) added. From 1 choice of reacting atoms it relaxed 106 poses with the bonds half made, tried to climb from 15 of them to saddles, and drove the bonds from 10 other starts, and found 10 paths, repeats included. 2 of the lowest paths were then tried in DFT. The record gives one that runs downhill from the gas if there is one, and otherwise the lowest, preferring those without side reactions. Each saddle has a negative curvature in DFT, and was followed down on both sides. A lower path, or another reaction altogether, may exist.", "clusters": "A value “on a cluster” is the slab's in HSE06-D3(BJ), plus the named method's less HSE06-D3(BJ)'s on C3H16Si4, which is cut from each structure around the reacting atoms, with H on its 8 cut bonds. A gas is its own cluster. Those runs are PySCF's, all-electron and scalar-relativistic (X2C), with density fitting and no counterpoise correction. The functionals are in x2c-TZVPPall with added diffuse functions, and the VV10 and rVV10 terms are evaluated on densities that were converged without them. CCSD(T) is on restricted Hartree–Fock orbitals in x2c-TZVPPall, with a frozen core, and without the empty natural orbitals that MP2 and HSE06 hardly fill. MP2 adds those orbitals and the step to x2c-QZVPPall with diffuse functions, without extrapolating. Whatever the cluster leaves out, such as most of a molecule's binding by dispersion, stays the hybrid's. As a test of the cut, the change from r²SCAN+rVV10 to HSE06-D3(BJ) in the barrier differs by 0.01 eV between cluster and slab, or 0% of that value. In six other cases, ωB97M-V's values on a cluster lay a mean 0.07 eV (6%) from its values on the whole slab in our DFT code, mostly binding more, and 0.19 eV (25%) for one adsorption.", "zero_point_terms": "They are harmonic, from the vibrations of 15 atoms at and around the reacting bonds, with all the others held. Each is for r²SCAN+rVV10's own states, and needn't suit a method whose value is between others. DFT's are from central differences of 0.03 Å, which soften the turning of an X–H, so that a free H₂'s or HF's reads up to about 200i cm⁻¹. "}, "known_errors": ["Too few measurements were found to check this sort of step. Against 2 barriers to ethylene's leaving from ethyl groups on Si(001), with and without Ge, with zero-point terms added and the lowest of our mechanisms for each, r²SCAN+rVV10 was off by 0.06 eV on average (3% of their mean size), and too high in 1. On the same structures the error was 0.17 eV (9%) in HSE06-D3(BJ), 0.16 eV (8%) in rev-vdW-DF2, 0.59 eV (31%) in RPBE. Both references rest on desorption peaks with an assumed prefactor, and are uncertain by about 15%. These checks, and any counts of repeated searches, are from calculations in our DFT code, another code. On our DFT code's structures for 81 cases, VASP's barriers and energies differed from that code's by a mean 0.016 eV in r²SCAN+rVV10 (1.4% of their mean size), by 0.009 eV or less in HSE06-D3(BJ) and RPBE (under 1%), and by 0.031 eV in rev-vdW-DF2 (3%). In the 38 quickest of 64 cases that were repeated whole, r²SCAN+rVV10's values differed by a median 0.013 eV (1%). But three of those searches ended with another path or site, and had values up to fourfold, or 1.5 eV, apart.", "In 94 random steps of this kind, a second search with two to four times the tries found a path more than 0.1 eV lower, or one with no barrier, in 6, where barriers averaged 1.0 eV. Six slower ones hadn't ended, and neither search can find a mechanism that wasn't among its routes.", "In our DFT code, a finer k-mesh moved barriers and reaction energies by under 0.01 eV on average (under 1%), and by 0.17 eV at most.", "Energies are electronic ones, extrapolated to no smearing, with no zero-point, thermal or entropy terms and no spin–orbit coupling. They hold for this slab and coverage, and the slab's size wasn't varied for this case."], "reacting_bonds": {"site_and_mechanism": "the group's β H atom goes to the Si atom that bore the alkyl", "bonds_to_form": ["H166–Si11"], "bonds_to_break": ["C161–H166", "Si11–C160"], "bonds_free_to_break_or_stay": ["Si11–C161"]}, "outcome": "One saddle was found on the path.", "values": [{"quantity": "barrier", "definition": "The energy of the saddle less that of the surface before the step.", "eV": {"r²SCAN+rVV10": 3.21, "CCSD(T) on a cluster": 3.47, "HSE06-D3(BJ)": 3.31, "rev-vdW-DF2": 3.01, "RPBE": 3.17, "ωB97M-V on a cluster": 3.42}, "agreement": "The slab's 3 methods with dispersion span 0.30 eV, or 9% of r²SCAN+rVV10's value.", "zero_point_term_to_add_eV": {"r²SCAN+rVV10": -0.18}}, {"quantity": "reverse barrier", "definition": "The energy of the saddle less that of the path's end.", "eV": {"r²SCAN+rVV10": 1.81, "CCSD(T) on a cluster": 2.16, "HSE06-D3(BJ)": 1.85, "rev-vdW-DF2": 1.72, "RPBE": 2.19, "ωB97M-V on a cluster": 2.06}, "agreement": "The slab's 3 methods with dispersion span 0.13 eV, or 7% of r²SCAN+rVV10's value.", "zero_point_term_to_add_eV": {"r²SCAN+rVV10": -0.02}}, {"quantity": "reaction energy", "definition": "The energy of the products apart less that of the surface before the step. It's negative where the step releases energy. The surface after was relaxed from this path's end, and may not be in its lowest form.", "eV": {"r²SCAN+rVV10": 1.58, "CCSD(T) on a cluster": 1.53, "HSE06-D3(BJ)": 1.69, "rev-vdW-DF2": 1.48, "RPBE": 0.87, "ωB97M-V on a cluster": 1.57}, "agreement": "The slab's 3 methods with dispersion agree on the sign, and span 0.21 eV, or 13% of r²SCAN+rVV10's value. RPBE, without dispersion, has the same sign as r²SCAN+rVV10.", "zero_point_term_to_add_eV": {"r²SCAN+rVV10": -0.18}}, {"quantity": "reaction energy before anything leaves", "definition": "The energy of the path's end less that of the surface before the step.", "eV": {"r²SCAN+rVV10": 1.39, "CCSD(T) on a cluster": 1.31, "HSE06-D3(BJ)": 1.45, "rev-vdW-DF2": 1.29, "RPBE": 0.97, "ωB97M-V on a cluster": 1.36}, "agreement": "The slab's 3 methods with dispersion agree on the sign, and span 0.16 eV, or 12% of r²SCAN+rVV10's value. RPBE, without dispersion, has the same sign as r²SCAN+rVV10.", "zero_point_term_to_add_eV": {"r²SCAN+rVV10": -0.16}}, {"quantity": "desorption energy of what leaves", "definition": "The energy of the products apart less that of the path's end. It includes the surface's relaxation afterwards, and no barrier to it was searched for.", "eV": {"r²SCAN+rVV10": 0.18, "CCSD(T) on a cluster": 0.22, "HSE06-D3(BJ)": 0.23, "rev-vdW-DF2": 0.19, "RPBE": -0.1, "ωB97M-V on a cluster": 0.22}, "agreement": "The slab's 3 methods with dispersion agree on the sign, and span 0.05 eV, or 28% of r²SCAN+rVV10's value. RPBE, without dispersion, has the opposite sign to r²SCAN+rVV10.", "zero_point_term_to_add_eV": {"r²SCAN+rVV10": -0.02}}], "rate_constants": {"about": "log₁₀ of rates in s⁻¹ over one saddle at one site, by harmonic transition-state theory. Each takes its method's energies, and r²SCAN+rVV10's quantum vibrations of the atoms that the zero-point terms cover, with those under 50 cm⁻¹ raised to that. The spread is that of the methods with dispersion. It isn't the whole error, since tunnelling, other paths, anharmonic motion and the other atoms' entropy are left out. None is given where a barrier is too low for the theory, or from a molecule that the method binds by under 3kT. They haven't been checked against measurements, and aren't rates of growth or etching.", "tables": [{"of": "From the surface before the step over the saddle.", "rates": [{"celsius": 400, "log10_per_second": {"r²SCAN+rVV10": -9.4, "CCSD(T) on a cluster": -11.3, "HSE06-D3(BJ)": -10.1, "rev-vdW-DF2": -7.9, "RPBE": -9.1, "ωB97M-V on a cluster": -10.9}, "spread_in_decades": 3.4}, {"celsius": 600, "log10_per_second": {"r²SCAN+rVV10": -4.0, "CCSD(T) on a cluster": -5.6, "HSE06-D3(BJ)": -4.6, "rev-vdW-DF2": -2.9, "RPBE": -3.8, "ωB97M-V on a cluster": -5.3}, "spread_in_decades": 2.7}, {"celsius": 800, "log10_per_second": {"r²SCAN+rVV10": -0.7, "CCSD(T) on a cluster": -1.9, "HSE06-D3(BJ)": -1.2, "rev-vdW-DF2": 0.2, "RPBE": -0.5, "ωB97M-V on a cluster": -1.7}, "spread_in_decades": 2.1}, {"celsius": 1000, "log10_per_second": {"r²SCAN+rVV10": 1.6, "CCSD(T) on a cluster": 0.6, "HSE06-D3(BJ)": 1.2, "rev-vdW-DF2": 2.4, "RPBE": 1.8, "ωB97M-V on a cluster": 0.8}, "spread_in_decades": 1.8}]}, {"of": "Backwards from the path's end over the saddle. The molecule can desorb instead, so this doesn't rank gases by how readily they react.", "rates": [{"celsius": 400, "log10_per_second": {"r²SCAN+rVV10": null, "CCSD(T) on a cluster": -4.5, "HSE06-D3(BJ)": -2.3, "rev-vdW-DF2": -1.3, "RPBE": null, "ωB97M-V on a cluster": -3.8}}]}]}, "notes": ["HSE06-D3(BJ)'s exact exchange is on VASP's coarser grid (PRECFOCK = Fast). "], "states": {"about": "All of these are r²SCAN+rVV10's, unless a key names another method. An atom's number is its place in the cell, and a bonded neighbour is any atom within about 1.3 times the sum of the covalent radii, which at a saddle can be a mere contact. Energies count from the surface before the step, with any arriving gas far away. An imaginary wavenumber is from DFT's curvature along a direction that the optimiser's model gave, so its size is roughly a lower limit. Stiff vibrations are the harmonic ones above 1300 cm⁻¹, of the atoms around the reacting bonds alone. A slab's gap and edges are those of the whole thin slab at its k-points, surface states and underside included, so they aren't the material's own. Those points omit Γ, so they can overstate even the slab's gap, and serve only to compare states. Where a molecule has no bound empty level, its LUMO is a state of its box. The dipole is the whole cell's, and is positive where its positive end is on top. Bader's charges are left out where their basins were doubtful, and on a slab with covalent bonds between like atoms, where their signs can mislead. Hirshfeld's are on another scale, and are usually several times smaller. ", "in_order": [{"state": "the surface before the step", "is": "a minimum", "energy_eV": 0.0, "lengths_Å": {"H166–Si11": 3.04, "C161–H166": 1.1, "Si11–C160": 1.89, "Si11–C161": 2.86}, "bonded_neighbours_Å": {"Si11": "C160 1.89, Si23 2.36, Si27 2.36, Si12 2.40", "C160": "H169 1.10, H168 1.10, C161 1.53, Si11 1.89", "C161": "H166 1.10, H167 1.10, C162 1.52, C160 1.53", "H166": "C161 1.10"}, "hirshfeld_charges_e": {"Si11": 0.12, "C160": -0.15, "C161": -0.06, "H166": 0.03}, "gap_eV": {"r²SCAN+rVV10": 1.97, "HSE06-D3(BJ)": 2.4}, "band_edges_from_the_vacuum_eV": {"r²SCAN+rVV10": {"highest_filled": -5.27, "lowest_empty": -3.3}, "HSE06-D3(BJ)": {"highest_filled": -5.52, "lowest_empty": -3.12}}, "dipole_e_Å": 0.35}, {"state": "the path's start", "is": "a minimum", "energy_eV": 0.0, "lengths_Å": {"H166–Si11": 3.01, "C161–H166": 1.1, "Si11–C160": 1.89, "Si11–C161": 2.86}}, {"state": "the saddle", "is": "a saddle", "energy_eV": 3.21, "lengths_Å": {"H166–Si11": 1.59, "C161–H166": 1.99, "Si11–C160": 2.14, "Si11–C161": 2.45}, "angles_deg": {"C161–H166–Si11": 86, "C160–Si11–H166": 88, "C161–Si11–H166": 54}, "imaginary_wavenumber_per_cm": 427, "bonded_neighbours_Å": {"Si11": "H166 1.59, C160 2.14, Si23 2.35, Si27 2.35, Si12 2.73", "C160": "H169 1.09, H168 1.09, C161 1.39, Si11 2.14", "C161": "H167 1.09, C160 1.39, C162 1.48", "H166": "Si11 1.59"}, "hirshfeld_charges_e": {"Si11": 0.12, "C160": -0.11, "C161": 0.07, "H166": -0.1}, "gap_eV": {"r²SCAN+rVV10": 1.15, "HSE06-D3(BJ)": 1.6}, "dipole_e_Å": 0.74}, {"state": "the path's end", "is": "a minimum", "energy_eV": 1.39, "lengths_Å": {"H166–Si11": 1.49, "C161–H166": 3.09, "Si11–C160": 4.08, "Si11–C161": 4.24}, "bonded_neighbours_Å": {"Si11": "H166 1.49, Si27 2.35, Si23 2.36, Si12 2.41", "C160": "H168 1.08, H169 1.09, C161 1.33", "C161": "H167 1.09, C160 1.33, C162 1.49", "H166": "Si11 1.49"}, "hirshfeld_charges_e": {"Si11": 0.07, "C160": -0.11, "C161": -0.03, "H166": -0.07}, "gap_eV": {"r²SCAN+rVV10": 1.97, "HSE06-D3(BJ)": 2.41}, "dipole_e_Å": 0.27}, {"state": "the surface after the step", "is": "a minimum", "lengths_Å": {"H166–Si11": 1.49}, "stiff_vibrations_per_cm": [2153, 2159], "bonded_neighbours_Å": {"Si11": "H166 1.49, Si27 2.36, Si23 2.36, Si12 2.41", "H166": "Si11 1.49"}, "hirshfeld_charges_e": {"Si11": 0.07, "H166": -0.07}, "gap_eV": {"r²SCAN+rVV10": 1.98, "HSE06-D3(BJ)": 2.41}, "band_edges_from_the_vacuum_eV": {"r²SCAN+rVV10": {"highest_filled": -5.38, "lowest_empty": -3.4}, "HSE06-D3(BJ)": {"highest_filled": -5.63, "lowest_empty": -3.22}}, "dipole_e_Å": 0.21}, {"state": "the leaving gas", "is": "a molecule of C₃H₆", "bonded_neighbours_Å": {"C160": "H168 1.08, H169 1.09, C161 1.33", "C161": "H167 1.09, C160 1.33, C162 1.49"}, "hirshfeld_charges_e": {"C160": -0.11, "C161": -0.04}, "homo_lumo_gap_eV": {"r²SCAN+rVV10": 6.0, "HSE06-D3(BJ)": 6.57}}]}, "structures": {"about": "Positions in Å of the reacting groups and the atoms that hold them, with the vacuum along +z. The slab is periodic in its plane, so two bonded atoms may be printed a cell apart. The minima and saddles are r²SCAN+rVV10's.", "the path's start": "Si11 8.45 7.68 15.02; Si12 10.85 7.68 14.96; Si23 7.81 5.78 13.77; Si27 7.81 9.59 13.78; C160 7.84 7.68 16.81; C161 6.32 7.74 16.92; C162 5.83 7.75 18.37; H163 4.74 7.81 18.42; H164 6.14 6.84 18.89; H165 6.24 8.60 18.91; H166 5.95 8.63 16.40; H167 5.88 6.88 16.39; H168 8.22 6.78 17.30; H169 8.30 8.53 17.33", "the saddle": "Si11 8.00 7.68 15.02; Si12 10.73 7.69 15.00; Si23 7.78 5.72 13.74; Si27 7.79 9.65 13.76; C160 8.26 7.51 17.14; C161 6.89 7.67 17.20; C162 6.22 8.95 17.53; H163 5.33 9.12 16.93; H164 5.90 8.89 18.58; H165 6.90 9.80 17.43; H166 6.43 7.70 15.27; H167 6.26 6.78 17.17; H168 8.70 6.52 17.23; H169 8.90 8.35 17.40", "the path's end": "Si11 8.40 7.69 14.98; Si12 10.81 7.69 14.98; Si23 7.80 5.76 13.77; Si27 7.80 9.61 13.75; C160 9.45 5.78 18.43; C161 8.17 5.84 18.79; C162 7.44 7.08 19.15; H163 6.57 7.23 18.49; H164 7.04 7.03 20.17; H165 8.08 7.96 19.07; H166 7.85 7.72 16.37; H167 7.60 4.91 18.83; H168 9.93 4.84 18.19; H169 10.06 6.68 18.38"}, "run_times": ["relaxations with the learned potential PET-MAD and D3(BJ) (169 atoms): 57 s on 8 vCPUs (AMD EPYC).", "search for the step's paths with the learned potential PET-MAD and D3(BJ) (169 atoms): 2,689 s on 16 vCPUs (AMD EPYC).", "single points of a molecule or a capped cluster in HSE06-D3(BJ), ωB97M-V, r²SCAN+rVV10, in a triple-zeta basis, in PySCF, 5 runs (9 to 23 atoms): 27 to 521 s each on 8 vCPUs (AMD EPYC).", "CCSD(T) of a molecule or a capped cluster in a triple-zeta basis, with MP2 in a quadruple-zeta one, in PySCF, 3 runs (23 atoms): 295 to 411 s each on 16 vCPUs (AMD EPYC, Intel Xeon).", "CCSD(T) of a molecule or a capped cluster in a triple-zeta basis, with MP2 in a quadruple-zeta one, in PySCF, 2 runs (9 to 14 atoms): 75 to 245 s each on 8 vCPUs (AMD EPYC)."]}